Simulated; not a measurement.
{"material": "MnSb on Ge(001)", "family": "metallic compounds on silicon and germanium", "design": {"semiconductor": "Ge", "face": "(001)", "contact": "MnSb"}, "method": "Our DFT code. The contact is strained by up to 7% to fit the semiconductor's face, in up to eight orientations. For each, the learned potential PET-MAD searches where the two crystals end and how their outer atoms lie. Cells are ranked by its interface energy plus its energy for straining 1 nm of the contact. The lowest four, of those within 0.4 J/m² of the lowest, are relaxed in r²SCAN with PAW at 480 eV. Each alternates semiconductor and contact, with no vacuum and two interfaces, which are searched separately. Unless the face is polar, its barrier is the mean of the two. The electrostatic potential in the semiconductor's middle places the bulk's HSE06 band edges against r²SCAN's Fermi level, and the result is the mean over the cells. A cell's k-mesh is shifted to leave out the zone's centre and its other high-symmetry points, so that r²SCAN's narrow gap holds the Fermi level back less. VASP supplied the edges' small steps from the k-mesh to the true extrema, and the valence edge's rise by spin–orbit coupling.", "check_against_measurements": {"summary": "This method failed its comparison with measurements on such contacts. Against published barriers of 12 compound contacts on Si and Ge, half of them sputtered nitrides and most with one reading, it was 0.30 eV off (root mean square). The difference between two contacts was 0.36 eV off, which is worse than the 0.26 eV of predicting none, and had the right sign in only 7 of 18 pairs that differ by 0.2 eV or more. Three of the nitrides, including the worst miss, had an amorphous layer at the interface, which the calculation lacks, but it fails without them too. SiGe and interface energies are unchecked. So these values are this method's, and aren't known to be a real contact's.", "properties": {}}, "known_limit": "In the comparison with measurements, six of the seven contacts on Ge whose electron barriers were calculated under 0.35 eV measure 0.49 to 0.60 eV. So a low calculated electron barrier on Ge, or a high one for holes, is probably not a real contact's.", "no_result": "1 of its 1 cells gave no result, as their electrons didn't reach self-consistency, their distances or energies were impossible, or their runs were lost.", "run_times": ["structure search with the learned potential PET-MAD, 3 runs (175 to 190 atoms): 771 to 1,038 s each on 16 vCPUs (AMD EPYC, Intel Xeon)."]}